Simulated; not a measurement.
{"formula": "DyNbO4", "space_group": "I4_1/a", "property": "point defect", "of": {"defect": "Mg on Dy's site"}, "method": {"name": "r²SCAN supercell at one k-point, searched from several starting structures in PBEsol, corrected for its size, and set against HSE06's band edges", "program": "VASP 6.6.1, with our DFT code for the band edges and the permittivity, and pydefect 0.10.1 for the correction", "known_error": "Twenty-four acceptors' levels were 0.26 eV from measured ones on average, and mostly too deep; formation energies were 0.5 eV off for Schottky and Frenkel pairs, nearly all in halides, and a like calculation of neutral oxygen vacancies was 0.8 eV off."}, "notes": ["Charges from +3 to −1 were calculated, in a supercell of 60 atoms whose images lie 9.9 Å apart. There, at one mean-value k-point, away from Γ, VASP relaxed 15 defect structures with PBEsol, and then, with r²SCAN, the best at each charge that the defect held. A relaxation stops, often at its first step in the second functional, once it is predicted to gain under 4 meV more in the first or 8 meV in the second, and that gain is counted. One that runs out of steps may have up to 50 meV left. The size correction (after Kumagai and Oba) uses a static permittivity of 14 to 21 by axis.", "Aligned by the mean electrostatic potential, HSE06's valence-band top lies 0.70 eV below r²SCAN's, and its conduction-band bottom 0.45 eV above r²SCAN's, whose gap is 4.31 eV with the supercell's settings. The 4f electrons of Dy are held in the core, so any band edge, level or trapping that they would bring is left out. Unless it is said below, a deep level stays put while those edges move, so its depth changes by that edge's shift.", "This Mg has no valence electron left to give once the defect's charge is −1, so at +1 the further holes are on the host's atoms. Only the nearest neighbours are listed, so longer bonds may be left out. In such a compound of Nb, HSE06's gap may be too wide as well as too narrow, and the levels' depths err with it. The edges' error also passes into the formation energies of charged states, and of those with a shallow or localised carrier.", "The remaining notes are on the crystal's structure and ground state.", "Dy is calculated as trivalent, with its 4f electrons held in the core, so their moment and levels are left out. Its PAW file is pslibrary's, regenerated with an added f projector that was set by agreement with VASP.", "The gap in r²SCAN is usually too narrow, but the 4f levels that are left out, above all Pr's and Tb's, can really lie inside a wide gap, and make the real one narrower still."], "caution": "Some of these results are doubtful; see the notes after them.", "values": {"host_band_gap_eV": 5.46, "stable_charges": [2, 1, -1], "transition_levels": [{"charges": "+2/+1", "above_valence_band_eV": 0.86, "below_conduction_band_eV": 4.59}, {"charges": "+1/-1", "above_valence_band_eV": 1.09, "below_conduction_band_eV": 4.37}], "formation_energy_with_fermi_level_at_valence_band_top_eV": {"+2": 0.31, "+1": 1.18, "-1": 3.36}, "formation_energy_with_fermi_level_in_mid_gap_eV": 0.63, "growth_for_these_energies": {"favours_the_defect": "most", "chemical_potentials_from_elements_at_0_K_eV": {"Mg": -4.93, "Dy": -8.8}, "in_equilibrium_with": ["O₂ gas at 1000 K and 1 bar", "solid Mg₄Nb₂O₉ from the Materials Project", "solid MgNb₂O₆ from the Materials Project"]}, "unpaired_electrons_outside_4f_shells": {"+2": 1, "+1": 0, "-1": 0}}, "structure": {"origin_choice": 2, "cell": {"a": 5.191, "c": 10.965}, "sites": [["Dy", "4a", 0, 0.25, 0.125], ["Nb", "4b", 0, 0.25, 0.625], ["O", "16f", 0.1778, 0.0003, 0.2852]], "relaxed_in": "r²SCAN", "starting_structure": "a calculated one from the Materials Project"}, "ground_state": {"method": "r²SCAN", "program": "our DFT code", "energy_above_hull_meV_per_atom": 0, "magnetic_order_without_4f_moments": "none"}, "notes_on_the_results": {"notes": ["The level (+1/−1) takes more than one electron at once (negative U), and there the charge 0 lies 0.28 eV higher with its hole self-trapped (and its self-interaction taken out).", "At a charge of −1, it has 8 O at 2.23 to 2.46 Å, where Dy had 8 O at 2.33 to 2.37 Å. At a charge of +1, it has 6 O at 2.11 to 2.27 Å, where Dy had 8 O at 2.33 to 2.37 Å (of which 2 O are now 2.62 to 2.81 Å away), and lies 0.4 Å off the site, and one O atom has moved 1.1 Å off its site, and two O have formed a bond of 1.48 Å. At a charge of +2, with one unpaired electron and 77% of the atoms' spin on two O, it has 7 O at 2.02 to 2.43 Å, where Dy had 8 O at 2.33 to 2.37 Å (of which 1 O is now 2.83 Å away), and lies 0.5 Å off the site, and one O atom has moved 1.2 Å off its site, and two O have formed a bond of 1.35 Å.", "The following capture's numbers are only for information, and aren't settled, since one of its two states is never stable. At a charge of 0 the defect can capture an electron from the conduction-band bottom, which frees 4.65 eV. The atoms then move, by 3.7 amu^½ Å in mass-weighted distance, and give 1.12 eV to phonons, so the emission peaks at 3.53 eV. Of that relaxation, 0.36 eV is the correction for the cell's size, mostly for the ions' polarisation beyond it. The motion and its forces are only those within the cell. By the forces that set off that motion, the phonons' mean energy is 64 meV, and so the Huang–Rhys factor is 18. That makes the band 0.63 eV wide at half its height in the cold, and 0.68 eV at 300 K. The two states' parabolas cross 2.8 eV up, which is the classical barrier to capture without light. Any error in HSE06's gap passes into these energies. This capture is at the level (0/−1), 0.81 eV above the valence-band top and 4.65 eV below the conduction-band bottom. That isn't among the levels above, since the state at a charge of 0 misses being stable by 0.28 eV where it comes nearest. In that state the hole traps itself. 55% of its orbital is on one O, with 18% on another O nearby. The first O's 2 bonds to Nb, of 1.89 to 2.76 Å, lengthen by 0.14 Å, its bond to Mg, of 2.23 Å, shortens by 0.02 Å, and its bond to Dy, of 2.35 Å, lengthens by 0.09 Å. Farther out, one O at 2.69 Å moves most, by 0.26 Å inwards.", "With the Fermi level at the valence-band top, the formation energy is 2.54 eV at a charge of 0. By these runs that charge is never stable.", "O₂ is taken as no richer than at 1000 K and 1 bar, and all else is at 0 K. With the Fermi level less than 2.10 eV below the conduction-band bottom its energy is below zero, so it would form until it had pushed the Fermi level back.", "Another form of this crystal is 3 meV per atom lower, so this one may be unstable to a distortion that this supercell can't hold."]}, "run_times": {"this_property": ["Our DFT code, r²SCAN single point (12 atoms, 75 k-points): 5 s on 4 vCPUs (Intel Xeon).", "Our DFT code, HSE06 single point with band energies (12 atoms, 32 k-points, bands at 3 k-points): 28 s on 16 vCPUs (AMD EPYC).", "Our DFT code, r²SCAN single point with band energies (12 atoms, 128 k-points, bands at 4 k-points): 5 s on 4 vCPUs (Intel Xeon).", "Our DFT code, r²SCAN DFPT Γ-point phonons, permittivity and Born charges with their ground state (12 atoms, 75 k-points): 5.8 min on 4 vCPUs (Intel Xeon 6975P-C).", "pydefect, finite-size charge corrections, 25 runs: 2 to 3 s each on 4 vCPUs (AMD EPYC), summing to 58 s.", "Its runs, timed or not, include those on the perfect crystal, and any on an element, but not those behind its hull of competing phases."]}}